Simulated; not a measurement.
{"series": "(CH3)2NNH2* → N(CH3)2* + NH2* on Ir(111)", "what_changes": "the layer that covers the face", "about": "These values are gathered from the members' own records, and the series may have further members that aren't given here. A pair of members is compared in the methods that have both. The methods disagree on it if two put it in opposite orders, each by more than any stated margin, and it's otherwise too close to tell if one is within that margin. Signs are counted likewise. A percentage is null where the mean size is within the margin. Agreement between methods doesn't show that they're right.", "quantities": [{"quantity": "the top above the free molecule, in eV", "methods_and_checks": ["Plane-wave PAW DFT. rev-vdW-DF2 made the structures and vibrations, from starts that learned potentials proposed, and r²SCAN+rVV10, optB88-vdW and RPBE are single points on those structures. optB88-vdW is close kin to rev-vdW-DF2, so their agreement shows little. RPBE has no dispersion, so it binds large fragments too weakly, to the slab and to each other. A star marks what is adsorbed. Energies are electronic, with no zero-point energy unless they say so. PET-MAD ran with D3 dispersion. A covered cell keeps its whole layer, and no barrier to getting through that is counted. Against 15 barriers of small molecules on Ru, Rh, Ir and NiAl, derived from measurements (three are those of functionals that match molecular beams, one of them RPBE), the mean absolute error was 0.41 eV (46% of the mean size) in rev-vdW-DF2, 0.50 (55%) in r²SCAN+rVV10, 0.35 (39%) in optB88-vdW and 0.16 (18%) in RPBE. On average rev-vdW-DF2 put the 7 from the gas 0.56 eV (77%) too low, the 5 splittings on the surface 0.29 eV (31%) too low and the 3 recombinations 0.28 eV (22%) too high. In rev-vdW-DF2, 29 differences between them of over 0.2 eV (0.87 on average) were 58% off, and 86% had the right sign. So rev-vdW-DF2 missed our pass mark (0.2 eV and 25%, with differences under 50% off and 85% right in sign). RPBE met it. Trends between faces are barely tested. No measured case had a halogen, a precursor or a large ligand, or was on Mo or a silicide. That check is of clean faces. Among spectators only two values were checked, water's binding among O on Ru and CO's barrier to burning among O on Rh (with 0.44 of a layer, against the measured 0.5), and the mean absolute error was 0.18 eV (20% of the mean size) in rev-vdW-DF2, 0.33 (37%) in r²SCAN+rVV10, 0.18 (21%) in optB88-vdW and 0.27 (30%) in RPBE. These are too few for a pass."], "members": [{"member": "none", "rev-vdW-DF2": -1.65, "r²SCAN+rVV10": -1.91, "optB88-vdW": -1.66, "RPBE": -0.27}, {"member": "(Cp)*, 3 in the cell, or 1.9 a nm² (Cp is cyclopentadienyl, C5H5)", "note": "Its own record lists doubts. ", "rev-vdW-DF2": -1.11, "r²SCAN+rVV10": -1.36, "optB88-vdW": -1.15, "RPBE": 0.49}, {"member": "(EtCp)*, 3 in the cell, or 1.9 a nm² (EtCp is ethylcyclopentadienyl, C7H9)", "note": "Its own record lists doubts.", "rev-vdW-DF2": -1.06, "r²SCAN+rVV10": -1.25, "optB88-vdW": -1.12, "RPBE": 0.32}, {"member": "(MeCp)*, 3 in the cell, or 1.9 a nm² (MeCp is methylcyclopentadienyl, C6H7)", "note": "Its own record lists doubts.", "rev-vdW-DF2": -1.07, "r²SCAN+rVV10": -1.31, "optB88-vdW": -1.14, "RPBE": 0.62}, {"member": "hfac*, 3 in the cell, or 1.9 a nm² (hfac is hexafluoroacetylacetonate, C5HO2F6)", "note": "Its own record lists doubts.", "rev-vdW-DF2": -1.86, "r²SCAN+rVV10": -2.15, "optB88-vdW": -2.02, "RPBE": -0.07}, {"member": "Me-amd*, 4 in the cell, or 2.5 a nm² (Me-amd is N,N'-dimethylacetamidinate, C4H9N2)", "note": "Its own record lists doubts.", "rev-vdW-DF2": -0.82, "r²SCAN+rVV10": -1.1, "optB88-vdW": -0.9, "RPBE": 1.19}, {"member": "CH2CHCH2*, 3 in the cell, or 2.9 a nm²", "note": "Its own record lists doubts. ", "rev-vdW-DF2": -0.9, "r²SCAN+rVV10": -1.1, "optB88-vdW": -0.83, "RPBE": 1.27}, {"member": "PF3*, 3 in the cell, or 2.9 a nm²", "note": "Its own record lists doubts.", "rev-vdW-DF2": -1.73, "r²SCAN+rVV10": -1.92, "optB88-vdW": -1.84, "RPBE": -0.14}, {"member": "acac*, 5 in the cell, or 3.1 a nm² (acac is acetylacetonate, C5H7O2)", "note": "Its own record lists doubts. ", "r²SCAN+rVV10": -0.52, "optB88-vdW": -0.14, "RPBE": 2.39}, {"member": "CO*, 8 in the cell, or 7.8 a nm²", "note": "Its own record lists doubts. ", "rev-vdW-DF2": -0.43, "r²SCAN+rVV10": -0.73, "optB88-vdW": -0.4, "RPBE": 1.95}, {"member": "Cl*, 8 in the cell, or 7.8 a nm²", "note": "Its own record lists doubts. ", "r²SCAN+rVV10": 0.07, "optB88-vdW": 0.08, "RPBE": 2.23}, {"member": "NH*, 8 in the cell, or 7.8 a nm²", "note": "Its own record lists doubts. ", "rev-vdW-DF2": -0.05, "r²SCAN+rVV10": -0.37, "optB88-vdW": -0.07, "RPBE": 1.72}, {"member": "F*, 10 in the cell, or 9.7 a nm²", "note": "Its own record lists doubts.", "r²SCAN+rVV10": -3.34, "optB88-vdW": -3.11, "RPBE": -1.3}, {"member": "F*, 12 in the cell, or 11.6 a nm²", "note": "Its own record lists doubts.", "rev-vdW-DF2": -3.11, "r²SCAN+rVV10": -3.53, "optB88-vdW": -3.23, "RPBE": -1.23}]}]}